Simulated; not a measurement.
{"formula": "ScCo2ZnGe2", "space_group": "P-3m1", "property": "plasma frequency and Fermi velocity", "method": {"name": "r²SCAN", "program": "The DFT code and BoltzTraP2 26.3.1", "known_error": "In our tests on 28 metals, its plasma frequencies missed the measured ones by 13% in the median and were mostly too high, most of all in the magnets Fe and FeSn, at 1.7 and 2.6 times the measured."}, "notes": ["BoltzTraP2 interpolated the bands from 952 irreducible k-points. The sums over the Fermi surface are at 300 K, without spin–orbit coupling, averaged over magnetic domains. The plasma frequency is Drude's, unscreened. All electrons are taken to have one mean free path λ, which isn't calculated. Correlations that make electrons heavier are left out.", "These are the figures of the magnetic order that is given, and can change much with that order.", "The remaining notes are on the crystal's structure and ground state.", "r²SCAN puts the magnetic metals Cr, Fe and Co too low in energy beside many of their compounds, so one that has been made can seem unstable, most of all where that element is among its competing phases."], "caution": "The crystal's structure or ground state is in some doubt; see the notes after the results.", "structure": {"cell": {"a": 3.984, "c": 6.277}, "sites": [["Sc", "1a", 0, 0, 0], ["Co", "2d", "1/3", "2/3", 0.3549], ["Zn", "1b", 0, 0, 0.5], ["Ge", "2d", "1/3", "2/3", 0.7421]], "relaxed_in": "r²SCAN", "starting_structure": "a calculated one from the Alexandria database"}, "values": {"plasma_frequency_eV": 3.15, "rms_fermi_velocity_1e5_m_per_s": 3.23, "resistivity_times_mean_free_path_1e-16_ohm_m2": 17.2, "lowest_plasma_frequency_eV": 2.47, "highest_plasma_frequency_eV": 3.45, "resistivity_times_mean_free_path_along_best_axis_1e-16_ohm_m2": 14.7, "resistivity_times_mean_free_path_along_worst_axis_1e-16_ohm_m2": 26.2}, "ground_state": {"method": "r²SCAN", "program": "dft", "energy_above_hull_meV_per_atom": 54, "magnetic_order": "antiferromagnetic", "kind_of_order_is_decided_in_this_method": false}, "notes_on_the_results": {"notes": ["The plasma frequency is 3.45 eV in the ab plane and 2.47 along c, with a root mean square of 3.15. On their own k-mesh, these sums have 0.52 states per eV and atom at the Fermi level.", "The resistivity times λ is 14.7 × 10⁻¹⁶ Ω m² in the ab plane and 26.2 along c, with a harmonic mean of 17.2.", "The remaining notes are on the crystal's structure and ground state.", "The magnetic order is undecided, since the lowest states are too close to rank with confidence. DFT often gives a metal weak moments that the real one lacks, so this one's may not be real."]}, "run_times": {"this_property": ["r²SCAN single point with band energies, 6 runs (12 atoms, 768 k-points, spin-polarised): from 44 s (bands at 137 k-points) to 70 s (bands at 320 k-points) on 16 vCPUs (AMD EPYC), summing to 6.0 min.", "BoltzTraP2, band interpolation and Boltzmann transport, 3 runs (12 atoms, 14 bands): from 5 s (137 irreducible k-points) to 11 s (952 irreducible k-points) on 4 vCPUs, summing to 21 s.", "Together these used 97 vCPU-minutes."]}}